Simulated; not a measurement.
{"formula": "Sr2Rh4ZnAs3", "space_group": "P-4m2", "property": "plasma frequency and Fermi velocity", "method": {"name": "r²SCAN", "program": "The DFT code and BoltzTraP2 26.3.1", "known_error": "In our tests on 28 metals, its plasma frequencies missed the measured ones by 13% in the median and were mostly too high, most of all in the magnets Fe and FeSn, at 1.7 and 2.6 times the measured."}, "notes": ["BoltzTraP2 interpolated the bands from 276 irreducible k-points. The sums over the Fermi surface are at 300 K, without spin–orbit coupling. The plasma frequency is Drude's, unscreened. All electrons are taken to have one mean free path λ, which isn't calculated. Correlations that make electrons heavier are left out."], "structure": {"cell": {"a": 4.26, "c": 10.171}, "sites": [["Sr", "2g", 0, 0.5, 0.2547], ["Rh", "1a", 0, 0, 0], ["Rh", "1b", 0.5, 0.5, 0], ["Rh", "2g", 0, 0.5, 0.6264], ["Zn", "1c", 0.5, 0.5, 0.5], ["As", "1d", 0, 0, 0.5], ["As", "2g", 0, 0.5, 0.8661]], "relaxed_in": "r²SCAN", "starting_structure": "a calculated one from the Alexandria database"}, "values": {"plasma_frequency_eV": 3.56, "rms_fermi_velocity_1e5_m_per_s": 4.16, "resistivity_times_mean_free_path_1e-16_ohm_m2": 17.9, "lowest_plasma_frequency_eV": 3.37, "highest_plasma_frequency_eV": 3.66, "resistivity_times_mean_free_path_along_best_axis_1e-16_ohm_m2": 17.2, "resistivity_times_mean_free_path_along_worst_axis_1e-16_ohm_m2": 19.6}, "ground_state": {"method": "r²SCAN", "program": "dft", "energy_above_hull_meV_per_atom": 30, "magnetic_order": "none"}, "notes_on_the_results": {"notes": ["The plasma frequency is 3.66 eV in the ab plane and 3.37 along c, with a root mean square of 3.56. On their own k-mesh, these sums have 0.52 states per eV and atom at the Fermi level.", "The resistivity times λ is 17.2 × 10⁻¹⁶ Ω m² in the ab plane and 19.6 along c, with a harmonic mean of 17.9."]}, "run_times": {"this_property": ["r²SCAN single point with band energies (10 atoms, 256 k-points, bands at 50 k-points): 47 s on 4 vCPUs (AMD EPYC).", "r²SCAN single point with band energies, 4 runs (10 atoms, 256 k-points): from 15 s (bands at 126 k-points) to 34 s (bands at 320 k-points) on 16 vCPUs (AMD EPYC), summing to 96 s.", "BoltzTraP2, band interpolation and Boltzmann transport, 3 runs (10 atoms, 8 bands): from 2 s (50 irreducible k-points) to 6 s (276 irreducible k-points) on 4 vCPUs (AMD EPYC), summing to 11 s.", "Together these used 29 vCPU-minutes."]}}